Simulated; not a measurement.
{"formula": "YFe2AlC", "space_group": "Cmcm", "property": "relaxed structure and formation energy", "method": {"name": "r²SCAN", "program": "dft", "known_error": "On magnetic metals in our tests, it missed measured formation enthalpies by 0.08 eV per atom and volumes by 2% on average. Its competing phases and elements may have used any of our builds. Put on one zero, their energies agreed within 0.13 meV per atom in nine of ten, but about one magnetic run in fifty ended in another state."}, "notes": ["A learned potential took the relaxation's first steps, and DFT finished it. No distortion of lower symmetry was looked for, except any that an order of spins or orbitals brings, so the crystal may be unstable against one.", "The hull is built from a list of measured and predicted phases of these elements, in the same method. Most of those were relaxed by a learned potential and then loosely by DFT, which in a few left the potential's cell as it was.", "In our tests the cohesive energies of 22 transition metals missed by 0.4 eV per atom on average, and a compound carries its elements' errors in proportion.", "The states at the Fermi level are averaged over about 0.1 eV.", "Our list of phases has no other structure of this formula, so none was compared.", "r²SCAN puts the magnetic metals Cr, Fe and Co too low in energy beside many of their compounds, so one that has been made can seem unstable, most of all where that element is among its competing phases. In our tests, the formation energies of CoSb, Co₂P, Zr₂Co, HfCo₂, FeGe, FeSi and Cr₃Si lay about 0.1 to 0.2 eV per atom above measured ones, but those of Pt's alloys with Cr or Fe (CrPt₃, FePt, FePt₃ and Fe₃Pt) lay about as far below.", "r²SCAN can give a metal moments that are too large, or that the real one lacks, and can choose the wrong order."], "structure": {"cell": {"a": 3.602, "b": 10.886, "c": 7.322}, "sites": [["Y", "4c", 0, 0.462, 0.25], ["Fe", "8f", 0, 0.1639, 0.0508], ["Al", "4c", 0, 0.7355, 0.25], ["C", "4a", 0, 0, 0]], "relaxed_in": "r²SCAN", "before_relaxation": {"source": "a calculated one from the Alexandria database", "space_group": "Cmcm", "cell": {"a": 3.898, "b": 10.53, "c": 6.854}, "sites": [["Y", "4c", 0, 0.4505, 0.25], ["Fe", "8f", 0, 0.1639, 0.0677], ["Al", "4c", 0, 0.7317, 0.25], ["C", "4a", 0, 0, 0]]}}, "values": {"formation_energy_eV_per_atom": -0.245, "energy_above_hull_meV_per_atom": 97, "cohesive_energy_eV_per_atom": 5.18, "band_gap_eV": 0.0, "states_at_fermi_level_per_eV_per_atom": 0.34, "unenhanced_sommerfeld_coefficient_mJ_per_K2_per_mol_of_atoms": 0.81, "density_g_per_cm3": 5.54, "volume_Å3_per_atom": 14.35, "magnetic_order": "antiferromagnetic", "kind_of_order_is_decided_in_this_method": true, "net_moment_μB_per_formula_unit": 0.0, "dimensions_of_bonding": 3, "is_polar": false, "nearest_neighbours_Å": {"Fe–C": 1.82, "Fe–Al": 2.45, "Y–C": 2.6}, "neighbours": {"Y": "4 C at 2.60 Å, 3 Al (1 at 2.98 and 2 at 3.05 Å), 10 Fe (4 at 3.16, 4 at 3.19 and 2 at 3.56 Å) and 2 Y at 3.60 Å", "Fe": "1 C at 1.82 Å, 3 Al (2 at 2.45 and 1 at 2.46 Å), 3 Fe (2 at 2.70 and 1 at 2.92 Å) and 4 Y (2 at 3.16 and 2 at 3.19 Å)", "Al": "6 Fe (4 at 2.45 and 2 at 2.46 Å) and 3 Y (1 at 2.98 and 2 at 3.05 Å)", "C": "2 Fe at 1.82 Å (180° apart) and 4 Y at 2.60 Å [CFe₂Y₄ octahedron]"}, "shortest_distances_of_other_pairs_Å": {"Al–Al": 3.6}, "lowest_mixture_of_other_formulas": [{"formula": "Fe3Al", "space_group": "R-3m", "share_of_atoms": 0.533, "formation_energy_eV_per_atom": -0.188, "structure_is_from": "our own calculations"}, {"formula": "Y3AlC3", "space_group": "Pmma", "share_of_atoms": 0.467, "formation_energy_eV_per_atom": -0.519, "structure_is_from": "the Materials Project"}], "energy_above_that_mixture_meV_per_atom": 97}, "notes_on_the_results": {"notes": ["Through its 4 C, Y shares edges with 4 Y, and corners with 4 Y (Y–C–Y 180°). That count leaves out Fe and Al.", "The formation energy is relative to hcp Y (ferromagnetic in r²SCAN, unlike the real metal; the moments lower that metal by about 40 meV per Y atom), ferromagnetic bcc Fe, fcc Al and graphite."]}, "run_times": {"relaxation_and_ground_state": ["The learned potential PET-OMat, first guess at the structure, which DFT may not use (10 atoms): 8 s on 4 vCPUs (AMD EPYC).", "r²SCAN single point, 16 runs (10 atoms): from 6 s (240 k-points, light settings) to 24 s (240 k-points, spin-polarised, light settings) on 4 vCPUs, summing to 3.9 min.", "r²SCAN single point, 19 runs (spin-polarised): from 6 s (10 atoms, 240 k-points, light settings) to 23 s (20 atoms, 150 k-points, light settings) on 16 vCPUs (AMD EPYC), summing to 3.9 min.", "r²SCAN relaxation, 6 runs (spin-polarised): from 20 s (10 atoms, 300 k-points, 7 steps) to 60 s (20 atoms, 150 k-points, 10 steps) on 16 vCPUs (AMD EPYC), summing to 3.3 min.", "r²SCAN single point (10 atoms, 240 k-points, spin-polarised, light settings): 98 s on 4 vCPUs (Intel Xeon).", "r²SCAN single point with band energies (20 atoms, 300 k-points, bands at 174 k-points, spin-polarised): 31 s on 16 vCPUs (AMD EPYC).", "Together these used 2.4 vCPU-hours."]}}